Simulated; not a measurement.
{"formula": "BaSeF6", "space_group": "R-3m", "property": "orbital make-up of the electronic states", "method": {"name": "r²SCAN, with Löwdin's projections of the states", "program": "our DFT code", "known_error": "In our tests on 61 crystals, our DFT code and VASP agreed within 0.05 eV on a centre and 1 point on a share nine times in ten, but another choice of orbitals often changes a share by 10 to 60% of itself, and typically moves a centre by 0.1 eV, or by 0.3 for an early metal's d and 0.7 for a metal's p."}, "notes": ["Our DFT code projects the states on free atoms' orbitals, made orthogonal by Löwdin's method, and our own script averages over energy, so counts and shares are approximate.", "A shell's centre is the mean energy of the middle 80% of its filled states, over all its element's atoms, and its marks are the means around their 10% and 90% points. Its count includes its share of the bonds, so a formally empty shell has one too.", "What a shell has below the lowest energy that is counted, as in the 2s bands of N, O and F, is left out, so its count can be short.", "Energies are from the valence-band top, and states are counted down to −12 eV, or −17 for Ba 5p. A shell may have gaps between its marks, so its centre is a mean and needn't be a level. Weight in a distant band can pull a mark far out, and the centre too.", "The shares of the highest filled and the lowest empty state are means over any states that are degenerate with them. Those within 0.3 eV can differ, since a flatter band nearby can outweigh that state.", "The rest of the states lies in shells that aren't named, such as most elements' outer s, or in no orbital, as between the atoms. Most metals' empty p shells aren't projected on, so their neighbours' counts and shares take in part of that weight.", "The empty d shell of Ba is projected on for the shares, and not for the counts.", "The d shell of Ba is wide enough to take in part of the neighbours' states, so its weight in the filled states can be too high.", "These states are calculated without spin–orbit coupling, which would split Ba 5p and Se 4p.", "The remaining notes are on the crystal's structure and ground state.", "The gap of a halide in r²SCAN is typically 25 to 35% too narrow, by our tests."], "values": {"filled_shells": {"Ba 5p": {"electrons_per_atom": 6.0, "centre_eV": -10.41, "lower_mark_eV": -10.5, "upper_mark_eV": -9.5}, "Se 4p": {"electrons_per_atom": 1.6, "centre_eV": -6.44, "lower_mark_eV": -6.8, "upper_mark_eV": -6.2}, "F 2p": {"electrons_per_atom": 5.5, "centre_eV": -3.46, "lower_mark_eV": -5.8, "upper_mark_eV": -2.2}}, "shares_within_0.3_eV_of_the_valence_band_top_percent": {"F 2p": 74, "Ba 5d": 1, "the rest": 25}, "shares_within_0.3_eV_of_the_conduction_band_bottom_percent": {"Se 4p": 60, "F 2p": 27, "Ba 5d": 5, "the rest": 8}, "shares_of_the_highest_filled_state_percent": {"F 2p": 75, "Ba 5d": 1, "the rest": 24}, "shares_of_the_lowest_empty_state_percent": {"Se 4p": 58, "F 2p": 22, "Ba 5d": 12, "the rest": 8}}, "structure": {"cell": {"a": 7.506, "c": 7.316}, "sites": [["Ba", "3a", 0, 0, 0], ["Se", "3b", 0, 0, 0.5], ["F", "18h", 0.1176, 0.8824, 0.6639]], "relaxed_in": "r²SCAN", "starting_structure": "a calculated one from the Alexandria database"}, "ground_state": {"method": "r²SCAN", "program": "our DFT code", "energy_above_hull_meV_per_atom": 44, "magnetic_order": "none"}, "notes_on_the_results": {"notes": ["The highest energy at which Ba 5p holds most of the states is −10.15 eV, and the next band begins 3.25 eV above that."]}, "run_times": {"this_property": ["Our DFT code, r²SCAN single point with density of states, 2 runs (8 atoms, 5×5×5 k-mesh, 12×12×12 k-mesh for the density of states): 7 to 9 s each on 16 vCPUs (AMD EPYC).", "Of these, the runs added for the analysis of the shells (methods run: r²SCAN) used 2.4 vCPU-minutes.", "Of these, the runs added for the analysis of the band edges (methods run: r²SCAN) used 1.9 vCPU-minutes.", "A calculation may also rest on runs that weren't added for it."]}}